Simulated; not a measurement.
{"formula": "CsZr2(PO4)3", "space_group": "R-3c", "property": "lattice thermal conductivity", "of": {"temperature_K": 600}, "method": {"name": "the phonons' Boltzmann equation with three-phonon, four-phonon and isotope scattering, and wave-like tunnelling between branches, on forces from r²SCAN", "program": "The DFT code, phono3py 4.13 and FourPhonon 1.3, with our own scripts for the force constants", "known_error": "In our test of r²SCAN near 300 K on 7 crystals with such strongly damped phonons, it was typically a factor of 1.4 from the measured value, and mostly too low."}, "notes": ["The conductivity is a mean over directions, for the perfect lattice as it is at 0 K, whether or not that survives to this temperature.", "The force constants were fitted to the forces in 40 randomly displaced supercells, with Born charges found by perturbation theory with r²SCAN.", "The strongest bonds set the cubic forces' share, which says little of a loosely held atom.", "The carriers' medians are weighted by the heat that each mode carries, and that of the free path needn't be the product of the other two. These medians follow whichever modes still carry the heat, so more scattering can raise them.", "Branches are counted from the lowest at each wavevector.", "The phonons' mesh has 225 wavevectors, and a listed mode's share of the heat is that of all its equivalent wavevectors together. The modes nearest Γ also stand for the longer waves that the mesh misses, so their shares, and those of the lowest frequencies, depend on the mesh. The four-phonon rates are sampled at random, so the lifetime and share of a mode that is scattered mostly that way can be far off.", "Tunnelling between branches is in the conductivity, and is left out of the shares of the heat and of the medians.", "Wavevectors q are in the reciprocal axes of the conventional cell.", "The remaining notes are on the crystal's structure and ground state.", "The gap in r²SCAN is typically 20 to 30% too narrow, by our tests."], "caution": "Some of these results are doubtful; see the notes after them.", "values": {"conductivity_W_per_m_K": 1.3, "conductivity_by_axis_W_per_m_K": {"a": 1.2, "b": 1.2, "c": 1.4}, "isotopically_pure_conductivity_W_per_m_K": 1.3, "conductivity_in_100_nm_grains_W_per_m_K": 1.2, "conductivity_by_axis_within_one_100_nm_grain_W_per_m_K": {"a": 1.2, "b": 1.2, "c": 1.4}, "frequency_below_which_heat_is_carried_in_100_nm_grains_cm-1": {"50%": 93, "90%": 328}, "percent_of_heat_by_the_lowest_three_branches_in_100_nm_grains": 28, "lattice_thermal_diffusivity_mm2_per_s": 0.54, "isochoric_heat_capacity_MJ_per_m3_K": 2.41, "heat_carriers": {"median_free_path_nm": 2.0, "median_speed_km_per_s": 2.6, "median_lifetime_ps": 0.82, "percent_of_heat_capacity_that_carries_half_the_heat": 1.6}, "frequency_below_which_heat_is_carried_cm-1": {"50%": 80, "90%": 310}, "percent_of_heat_by_frequency_cm-1": {"0 to 50": 34, "50 to 100": 23, "100 to 150": 11, "150 to 200": 12, "200 to 250": 8, "250 to 300": 1, "300 to 350": 3, "350 to 400": 4, "over 400": 3}, "percent_of_heat_by_branch": {"1": 16, "2": 12, "3": 5, "4": 0, "5": 5, "6": 7, "7 to 108": 54}, "modes_that_carry_the_most_heat": [{"branch": 1, "at": "q = (1/5, 0, 0)", "equivalent_wavevectors": 6, "frequency_cm-1": 27, "speed_km_per_s": 2.7, "lifetime_ps": 13, "percent_of_heat": 6.6}, {"branch": 3, "at": "q = (0, 0, 1/3)", "equivalent_wavevectors": 2, "frequency_cm-1": 34, "speed_km_per_s": 7.6, "lifetime_ps": 7.2, "percent_of_heat": 4.2}, {"branch": 1, "at": "q = (0, 1/5, 1/3)", "equivalent_wavevectors": 6, "frequency_cm-1": 30, "speed_km_per_s": 2.6, "lifetime_ps": 9.2, "percent_of_heat": 3.9}, {"branch": 2, "at": "q = (0, 1/5, 1/3)", "equivalent_wavevectors": 6, "frequency_cm-1": 32, "speed_km_per_s": 3.4, "lifetime_ps": 5.0, "percent_of_heat": 3.5}, {"branch": 2, "at": "q = (1/5, 0, 0)", "equivalent_wavevectors": 6, "frequency_cm-1": 40, "speed_km_per_s": 4.1, "lifetime_ps": 2.4, "percent_of_heat": 2.9}, {"branch": 1, "at": "q = (0, 0, 1/3)", "equivalent_wavevectors": 2, "frequency_cm-1": 20, "speed_km_per_s": 4.3, "lifetime_ps": 14, "percent_of_heat": 2.7}, {"branch": 2, "at": "q = (0, 0, 1/3)", "equivalent_wavevectors": 2, "frequency_cm-1": 20, "speed_km_per_s": 4.3, "lifetime_ps": 14, "percent_of_heat": 2.7}, {"branch": 2, "at": "q = (1/5, 0, 1/3)", "equivalent_wavevectors": 6, "frequency_cm-1": 35, "speed_km_per_s": 3.5, "lifetime_ps": 2.9, "percent_of_heat": 2.1}], "heat_capacity_weighted_anharmonic_linewidth_percent_of_frequency": 6.3, "that_linewidth_without_four_phonon_scattering_percent": 3.4, "cubic_forces_at_classical_thermal_displacements_percent_of_harmonic": 18, "four_phonon_percent_of_heat_carrying_phonons_scattering": 34, "tunnelling_percent_of_conductivity": 53}, "structure": {"cell": {"a": 8.619, "c": 25.093}, "sites": [["Cs", "6b", 0, 0, 0], ["Zr", "12c", 0, 0, 0.1531], ["P", "18e", 0.2823, 0, 0.25], ["O", "36f", 0.0262, 0.2051, 0.8965], ["O", "36f", 0.0674, 0.2177, 0.2032]], "relaxed_in": "r²SCAN", "starting_structure": "a measured one from the Crystallography Open Database"}, "ground_state": {"method": "r²SCAN", "program": "dft", "energy_above_hull_meV_per_atom": 0, "magnetic_order": "none"}, "notes_on_the_results": {"notes": ["The conductivity would be 32% higher without four-phonon scattering, and unchanged in the relaxation-time approximation.", "Our own correction for the longest sound waves, which phono3py's mesh samples poorly, gives 4% of the conductivity.", "The grains' walls are taken to scatter every phonon. The conductivity in grains includes 0.69 W/(m K) of tunnelling, which was calculated again with the walls' scattering added to the modes' widths. The values by axis within one grain include tunnelling.", "Tunnelling isn't calculated again for the mean values without four-phonon scattering and with one isotope of each element, but is held at 0.69 W/(m K).", "By the fitted force constants, the lowest optical mode at Γ is 46 cm⁻¹, moving the atoms mostly perpendicular to c, with 97% of its kinetic energy on Cs; and the lowest mode of the waves that double the cell, at q = (0, 1/2, 1), is 38 cm⁻¹, moving the atoms mostly perpendicular to c, with 83% of its kinetic energy on Cs. Under 40 cm⁻¹ the fit can be off by tens of cm⁻¹, and can hide a weak instability. A mode can be low because its atoms are heavy, so these shares needn't show which atom is held most loosely.", "At 600 K its phonons are strongly damped. Heat then also shifts their frequencies, which is left out, and can change the value by a third or more.", "A separate calculation of its harmonic spectrum, by frozen waves, found no imaginary mode at its own wavevectors."]}, "run_times": {"this_property": ["Drawing of randomly displaced supercells: 2 s on 4 vCPUs (AMD EPYC).", "r²SCAN single point, 44 runs: from 9 s (108 atoms, 2 k-points) to 37 s (180 atoms, 4 k-points) on 16 vCPUs, summing to 14 min.", "r²SCAN DFPT permittivity and Born charges with their ground state (36 atoms, 25 k-points, further k-points of its own for the field's response): 22 s on 16 vCPUs (AMD EPYC).", "phono3py and FourPhonon, phonon Boltzmann transport with three-phonon scattering and randomly sampled four-phonon processes, after a fit of force constants to given forces (36 atoms, 225 three-phonon q-points): 9.5 min on 16 vCPUs (Intel Xeon).", "Together these used 6.4 vCPU-hours."]}}